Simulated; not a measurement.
{"formula": "CaTi2S4", "space_group": "P-1", "property": "Bader charges", "method": {"name": "r²SCAN, with Bader's analysis of the density", "program": "our DFT code", "known_error": "In our tests on over 100 crystals, our DFT code's and VASP's mean charges of an element differed by 0.01 e in the median, and by about 0.3 e at most, in perchlorates, where our DFT code's match a calculation with all the electrons."}, "notes": ["Sites are numbered by element in the order of the structure's list, and are given only where an element's atoms differ by 0.05 e or more.", "A Bader charge is not an oxidation state: in a salt it's usually smaller, and in an alloy it also counts how the atoms share the space.", "Our own script averages the atoms' charges, and gives any maximum of the density on a bond between two like atoms of a non-metal or metalloid to those atoms.", "Electrons between the atoms, as in an electride, count as an atom's unless the density has a maximum there.", "The remaining notes are on the crystal's structure and ground state.", "Without a U, r²SCAN can turn an insulating sulfide or selenide with moments into a metal, as r²SCAN did GaV₄S₈ in our tests, though most such metals had no gap in HSE06 either.", "r²SCAN can give a metal moments that are too large, or that the real one lacks, and can choose the wrong order."], "values": {"mean_charges_e": {"Ca": 1.5, "Ti": 1.73, "S": -1.24}, "charges_of_unlike_sites_e": {"S1": -1.31, "S2": -1.2, "S3": -1.28, "S4": -1.19}, "mean_basin_volumes_Å3": {"Ca": 13.1, "Ti": 9.6, "S": 27.4}}, "structure": {"cell": {"a": 6.846, "b": 7.029, "c": 7.046, "alpha": 61.54, "beta": 74.97, "gamma": 75.31}, "sites": [["Ca", "1a", 0, 0, 0], ["Ca", "1g", 0, 0.5, 0.5], ["Ti", "2i", 0.496, 0.2584, 0.754], ["Ti", "2i", 0.4993, 0.2665, 0.2439], ["S", "2i", 0.2749, 0.619, 0.1158], ["S", "2i", 0.2845, 0.6231, 0.616], ["S", "2i", 0.2858, 0.1175, 0.6185], ["S", "2i", 0.2901, 0.1198, 0.1203]], "relaxed_in": "r²SCAN", "starting_structure": "a calculated one from the Materials Project"}, "ground_state": {"method": "r²SCAN", "program": "our DFT code", "energy_above_hull_meV_per_atom": 52, "magnetic_order": "antiferromagnetic"}, "notes_on_the_results": {"notes": ["The remaining notes are on the crystal's structure and ground state.", "The crystal's relaxation began in space group P2/m with 7 atoms in the primitive cell, and didn't keep that symmetry.", "Against the structure on which the magnetic orders were first compared, the lowest one's relaxation shifts atoms by up to 0.10 Å."]}, "run_times": {"this_property": ["Our DFT code, r²SCAN single point with Bader charges (28 atoms, 192 k-points, spin-polarised): 4.9 min on 16 vCPUs (AMD EPYC)."]}}